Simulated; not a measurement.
{"property": "energy of a planar fault", "host": "SiC", "host_structure": "wurtzite", "fault": "inversion domain boundary of the type IDB* on (1 0 -1 0)", "series": ["The inversion domain boundary of the type IDB* on (1 0 -1 0) in wurtzite crystals", "Planar faults in wurtzite SiC"], "definition": "The energy is the excess over the perfect crystal, for each unit of the fault's area. The two elements change places across the boundary, and one side is shifted by c/2, so that as built no like atoms bond.", "method": "r²SCAN, with plane waves and PAW, in a periodic cell of 88 atoms with no vacuum, and two boundaries in its 59 Å. The learned potential PET-MAD relaxed 4 shaken starts, and 4 in cells doubled in the plane. r²SCAN relaxed the ideal structure, the potential's lowest and a shake of the best, with the atoms and the cell's third vector free. No atom was added or removed. The plane waves faded out smoothly about a cutoff of 390 eV, with Gaussian smearing of 0.01 eV, and energies are taken to zero width. It was relaxed on 9×6×1 k-points, and its energy is on 15×9×1. The DFT code's search for lower electronic states ran on each final structure, and included magnetic ones. HSE06, PBEsol and LDA repeated it as single points on r²SCAN's structures, at 390, 390 and 390 eV. The structures were scaled by 1.000 for PBEsol and 0.994 for LDA, which brings the pure host to that functional's own volume. HSE06 took the coarser mesh, and its energies add r²SCAN's change from that to the finer one. TASK gave band edges alone. There is no spin–orbit coupling, and no vibration or temperature. Neighbours are listed out to 2.30 Å, or to 1.22 times the nearest one's distance if that is more.", "known_errors": "Boundaries of this sort haven't been checked against measurements. Cells half as long again moved 14 faults' energies by 1.2 mJ/m² (0.5%) on average, and at most by 9 (2.5%). A search with about three times the starts changed none of 19 boundaries drawn at random.", "fault_energy_mJ_per_m2": {"r2SCAN": 466, "HSE06": 473, "PBEsol": 478, "LDA": 496}, "agreement": "The methods agree on the sign. They span 30, or 6% of their mean size.", "band_edges": {"about": "These are one-electron levels of the repeated cell, with no exciton. Each shift is from the perfect crystal's edge, aligned by the atoms' potentials midway between faults, and a narrowing over the gap means that the bands overlap. r²SCAN looked for the edges at the crystal's valleys and along lines of the plane's zone, and the other functionals took its best k-points, which are in the cell's first two reciprocal vectors. A share is a level's within 4 Å of a fault's middle, where 27% of the atoms lie. A level that the fault binds weakly or repels depends on the faults' spacing. A shift away from the gap comes from the repetition, and a lone fault has none. Against 12 measured falls of an exciton's energy at stacking faults, HSE06's narrowing had a median error of 23% (0.03 eV). It was within 15% for six of seven faults in 4H-SiC and 78% too large for the (4,1) fault, and 31 to 52% too small in GaN, ZnO and GaAs. Other boundaries' levels weren't checked. Cells half as long again moved five narrowings by 0.02 eV (14%) on average, and more than doubled 3C-SiC's, which is polar.", "HSE06": {"perfect_gap_eV": 3.16, "narrowing_eV": -0.006, "last_filled_level": {"shift_eV": 0.015, "share_near_a_fault": 0.52, "k_in_the_plane": [0.0, 0.0]}, "first_empty_level": {"shift_eV": 0.021, "share_near_a_fault": 0.22, "k_in_the_plane": [0.333, 0.0]}}, "r2SCAN": {"perfect_gap_eV": 2.659, "narrowing_eV": -0.006, "last_filled_level": {"shift_eV": 0.016, "share_near_a_fault": 0.55, "k_in_the_plane": [0.0, 0.0]}, "first_empty_level": {"shift_eV": 0.021, "share_near_a_fault": 0.22, "k_in_the_plane": [0.333, 0.0]}}, "TASK": {"perfect_gap_eV": 3.053, "narrowing_eV": -0.011, "last_filled_level": {"shift_eV": 0.016, "share_near_a_fault": 0.58, "k_in_the_plane": [0.0, 0.0]}, "first_empty_level": {"shift_eV": 0.026, "share_near_a_fault": 0.21, "k_in_the_plane": [0.333, 0.0]}}, "agreement_on_the_narrowing": "A method is within 0.01 of zero, so the sign is unsure. They span 0.005, or 65% of their mean size."}, "at_the_fault_r2SCAN": {"energy_for_each_cell_of_the_plane_meV": 451.4, "area_of_that_cell_ang2": 15.53, "on_the_coarser_mesh_mJ_per_m2": 466, "expansion_along_the_normal_ang": 0.028, "nearest_inequivalent_atoms": [{"element": "Si", "height_ang": -4.45, "neighbours_ang": "3 C at 1.883, 1 C at 1.898", "bader_charge_e": 2.9}, {"element": "C", "height_ang": -4.45, "neighbours_ang": "3 Si at 1.883, 1 Si at 1.898", "bader_charge_e": -2.9}, {"element": "Si", "height_ang": -3.57, "neighbours_ang": "2 C at 1.882, 1 C at 1.890, 1 C at 1.896", "bader_charge_e": 2.89}, {"element": "C", "height_ang": -3.56, "neighbours_ang": "2 Si at 1.882, 1 Si at 1.889, 1 Si at 1.896", "bader_charge_e": -2.89}, {"element": "C", "height_ang": -1.79, "neighbours_ang": "2 Si at 1.869, 1 Si at 1.883, 1 Si at 1.890", "bader_charge_e": -2.91}, {"element": "Si", "height_ang": -1.78, "neighbours_ang": "2 C at 1.864, 1 C at 1.883, 1 C at 1.889", "bader_charge_e": 2.92}, {"element": "Si", "height_ang": -0.94, "neighbours_ang": "2 C at 1.869, 1 C at 1.881, 1 C at 1.901", "bader_charge_e": 2.9}, {"element": "C", "height_ang": -0.94, "neighbours_ang": "2 Si at 1.864, 1 Si at 1.881, 1 Si at 1.901", "bader_charge_e": -2.91}]}, "starts_on_the_coarser_mesh_r2SCAN": [{"start": "the ideal structure", "atoms": 88, "energy_mJ_per_m2": 466, "sideways_move_from_the_ideal_ang": 0.12, "ended": "as the one given"}, {"start": "the potential's lowest", "atoms": 88, "energy_mJ_per_m2": 466, "sideways_move_from_the_ideal_ang": 0.12}, {"start": "a shake of the best", "atoms": 88, "energy_mJ_per_m2": 466, "sideways_move_from_the_ideal_ang": 0.12}], "perfect_crystal_r2SCAN": {"space_group": "P6_3mc (186)", "unstrained_cell_to_which_the_indices_refer": {"a_ang": 3.075, "b_ang": 3.075, "c_ang": 5.048, "alpha": 90.0, "beta": 90.0, "gamma": 120.0}, "bulk_modulus_at_fixed_shape_and_sites_GPa": 227, "unstrained_gap_eV": 2.66, "atoms": [{"element": "Si", "neighbours_ang": "3 C at 1.883, 1 C at 1.897", "bader_charge_e": 2.9}, {"element": "C", "neighbours_ang": "3 Si at 1.883, 1 Si at 1.897", "bader_charge_e": -2.9}]}, "structure_r2SCAN": {"space_group": "Pnnm (58)", "cell_ang": [[3.075, 0.0, 0.0], [0.0, 5.048, 0.0], [0.0, 0.0, 58.65]], "atoms_ang": ["Si 0.000 4.987 0.859", "C 0.000 3.090 0.859", "Si 1.538 2.463 1.746", "C 1.538 0.566 1.746", "Si 1.538 4.987 3.522", "C 1.538 3.090 3.522", "Si 0.000 2.463 4.410", "C 0.000 0.566 4.410", "Si 0.000 4.987 6.186", "C 0.000 3.089 6.185", "Si 1.538 2.462 7.072", "C 1.538 0.565 7.073", "Si 1.538 4.988 8.850", "C 1.538 3.090 8.848", "Si 0.000 2.460 9.732", "C 0.000 0.565 9.738", "Si 0.000 4.983 11.519", "C 0.000 3.101 11.510", "Si 1.538 2.464 12.361", "C 1.538 0.563 12.365", "C 1.538 2.582 14.239", "Si 1.538 0.681 14.242", "C 0.000 5.093 15.094", "Si 0.000 3.210 15.084", "C 0.000 2.581 16.866", "Si 0.000 0.685 16.872", "C 1.538 5.103 17.755", "Si 1.538 3.205 17.753", "C 1.538 2.580 19.530", "Si 1.538 0.683 19.531", "C 0.000 5.104 20.418", "Si 0.000 3.206 20.418", "C 0.000 2.580 22.194", "Si 0.000 0.682 22.194", "C 1.538 5.103 23.081", "Si 1.538 3.206 23.081", "C 1.538 2.579 24.857", "Si 1.538 0.682 24.857", "C 0.000 5.103 25.745", "Si 0.000 3.206 25.745", "C 0.000 2.579 27.520", "Si 0.000 0.682 27.520", "C 1.538 5.103 28.408", "Si 1.538 3.206 28.408", "C 1.538 2.579 30.184", "Si 1.538 0.682 30.183", "C 0.000 5.104 31.071", "Si 0.000 3.206 31.071", "C 0.000 2.579 32.847", "Si 0.000 0.682 32.847", "C 1.538 5.104 33.735", "Si 1.538 3.207 33.734", "C 1.538 2.580 35.510", "Si 1.538 0.682 35.510", "C 0.000 5.104 36.398", "Si 0.000 3.207 36.397", "C 0.000 2.579 38.173", "Si 0.000 0.681 38.175", "C 1.538 5.105 39.063", "Si 1.538 3.209 39.057", "C 1.538 2.568 40.835", "Si 1.538 0.686 40.844", "C 0.000 5.106 41.689", "Si 0.000 3.205 41.686", "Si 0.000 4.988 43.567", "C 0.000 3.087 43.564", "Si 1.538 2.459 44.409", "C 1.538 0.577 44.418", "Si 1.538 4.984 46.196", "C 1.538 3.089 46.190", "Si 0.000 2.464 47.078", "C 0.000 0.566 47.080", "Si 0.000 4.986 48.856", "C 0.000 3.089 48.855", "Si 1.538 2.463 49.743", "C 1.538 0.565 49.743", "Si 1.538 4.987 51.519", "C 1.538 3.090 51.518", "Si 0.000 2.463 52.406", "C 0.000 0.566 52.406", "Si 0.000 4.987 54.182", "C 0.000 3.090 54.182", "Si 1.538 2.463 55.070", "C 1.538 0.566 55.069", "Si 1.538 4.987 56.845", "C 1.538 3.090 56.845", "Si 0.000 2.463 57.733", "C 0.000 0.566 57.733"]}, "run_times": ["r²SCAN relaxation of the perfect crystal, in the DFT code (4 atoms): 8 s on 8 vCPUs (AMD EPYC).", "a search of a boundary's structures on the learned potential PET-MAD (88 atoms): 66 s on 16 vCPUs (Intel Xeon).", "r²SCAN relaxation of a fault, with single points of it and of the perfect crystal, in the DFT code (88 atoms): 943 s on 16 vCPUs (AMD EPYC).", "HSE06 single points on r²SCAN's structures, in the DFT code (88 atoms): 28 s on one H100.", "PBEsol search for the perfect crystal's volume, in the DFT code (4 atoms): 11 s on 8 vCPUs (Intel Xeon).", "PBEsol single points on r²SCAN's structures, in the DFT code, 2 runs (88 atoms): 96 to 107 s each on 16 vCPUs (Intel Xeon 6975P-C).", "LDA search for the perfect crystal's volume, in the DFT code (4 atoms): 10 s on 8 vCPUs (Intel Xeon).", "LDA single points on r²SCAN's structures, in the DFT code, 2 runs (88 atoms): 48 to 92 s each on 16 vCPUs (Intel Xeon 6975P-C).", "TASK single points on r²SCAN's structures, in the DFT code, 2 runs (88 atoms): 94 to 170 s each on 16 vCPUs (Intel Xeon 6975P-C)."]}